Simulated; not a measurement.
{"formula": "TiTa3Ir4", "space_group": "P4/mmm", "property": "electric field gradients and quadrupole couplings", "method": {"name": "r²SCAN", "program": "dft", "known_error": "In our tests on 74 crystals, 83 quadrupole couplings of various elements lay typically 10% from the measured ones, and within 25% four times in five, though small ones can be far off."}, "notes": ["Spin–orbit coupling is left out, which can move the gradients at and beside Ta and Ir. In our tests it moved some heavy elements' by next to nothing, and Bi's in Bi₂Se₃ by over half."], "caution": "Some of these results are doubtful; see the notes after them.", "structure": {"cell": {"a": 2.886, "c": 14.957}, "sites": [["Ti", "1a", 0, 0, 0], ["Ta", "1b", 0, 0, 0.5], ["Ta", "2g", 0, 0, 0.244], ["Ir", "2h", 0.5, 0.5, 0.1129], ["Ir", "2h", 0.5, 0.5, 0.3727]], "relaxed_in": "r²SCAN", "starting_structure": "a calculated one from the Alexandria database"}, "values": {"sites": null}, "ground_state": {"method": "r²SCAN", "program": "dft", "energy_above_hull_meV_per_atom": 10, "magnetic_order": "none"}, "notes_on_the_results": {"notes": ["The gradients are for atoms at rest. Vzz is the tensor's principal value of largest size, in 10²¹ V/m², and η its asymmetry. C_Q is the size of eQVzz/h, for ¹⁹¹Ir, which has spin 3/2 and Q = +816 mb (Stone, IAEA, INDC(NDS)-0833, 2021). A site's number counts its element's sites in the structure's order. None is given as a value, since a gradient at Ir didn't settle.", "At Ir1, Vzz = +6.15 along c and η = 0, so ¹⁹¹Ir has C_Q = 121 MHz and its NQR line at 60.7 MHz.", "The gradient at Ir2 didn't settle, since its Vzz of about −0.14 changes by 0.65 on a coarser mesh of k-points.", "By Löwdin's projections, Ir1's d orbitals hold 7.95 electrons, and dxy + dx²−y² − (dxz + dyz)/2 − dz² is −0.04, with z along the axis of Vzz. These counts move charge from anions to cations, so they compare only between sites with like neighbours, and to about 0.03 electron. A positive imbalance makes Vzz more positive, but uneven p orbitals, which aren't counted, often outweigh it.", "Vzz at other sites: Ti +0.77, Ta1 +4.46, Ta2 +1.87.", "At another element's site that isn't called unsure, a coarser mesh of k-points may change the gradient by up to a quarter, or by 0.04 × 10²¹ V/m² where it is small."]}, "run_times": {"this_property": ["r²SCAN single point with electric field gradients (8 atoms, 3,136 k-points, 800 eV cutoff): 74 s on 16 vCPUs (AMD EPYC).", "r²SCAN single point with electric field gradients (8 atoms, 1,452 k-points, 800 eV cutoff): 1.8 min on 4 vCPUs (AMD EPYC).", "r²SCAN single point (8 atoms, 864 k-points): 22 s on 4 vCPUs (AMD EPYC).", "Together these used 28 vCPU-minutes."]}}